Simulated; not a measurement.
{"formula": "NiGe2", "space_group": "C2/m", "property": "relaxed structure and formation energy", "method": {"name": "r²SCAN", "program": "dft", "known_error": "On alloys and other crystals with few anions or none in our tests, it missed measured formation enthalpies by 0.05 eV per atom and volumes by 1.5% on average. Its competing phases and elements may have used any of our builds. Put on one zero, their energies agreed within 0.13 meV per atom in nine of ten, but about one magnetic run in fifty ended in another state."}, "notes": ["A learned potential took the relaxation's first steps, and DFT finished it. No distortion of lower symmetry was looked for, except any that an order of spins or orbitals brings, so the crystal may be unstable against one.", "The hull is built from a list of measured and predicted phases of these elements, in the same method. Most of those were relaxed by a learned potential and then loosely by DFT, which in a few left the potential's cell as it was.", "In our tests the cohesive energies of 22 transition metals missed by 0.4 eV per atom on average, and a compound carries its elements' errors in proportion.", "The states at the Fermi level are averaged over about 0.1 eV.", "A label such as Ge1 counts that element's sites, in the structure's order.", "The formation energy is relative to ferromagnetic fcc Ni and diamond Ge."], "caution": "Some of these results are doubtful; see the notes after them.", "values": {"formation_energy_eV_per_atom": -0.026, "energy_above_hull_meV_per_atom": 150, "cohesive_energy_eV_per_atom": 4.16, "band_gap_eV": 0.0, "states_at_fermi_level_per_eV_per_atom": 0.3, "unenhanced_sommerfeld_coefficient_mJ_per_K2_per_mol_of_atoms": 0.71, "density_g_per_cm3": 7.52, "volume_Å3_per_atom": 15.01, "magnetic_order": "none", "dimensions_of_bonding": 3, "is_polar": false, "nearest_neighbours_Å": {"Ni–Ge": 2.41}, "neighbours": {"Ni": "8 Ge at 2.41 to 2.61 Å and 1 Ni at 2.55 Å", "Ge1": "3 Ni (2 at 2.41 and 1 at 2.49 Å) and 3 Ge (1 at 2.50 and 2 at 2.63 Å)", "Ge2": "5 Ni (1 at 2.47, 2 at 2.58 and 2 at 2.61 Å) and 3 Ge (1 at 2.64 and 2 at 2.86 Å)"}, "lowest_mixture_of_other_formulas": [{"formula": "NiGe", "space_group": "Pnma", "share_of_atoms": 0.667, "formation_energy_eV_per_atom": -0.263, "structure_is_from": "the Materials Project"}, {"formula": "Ge", "share_of_atoms": 0.333}], "energy_above_that_mixture_meV_per_atom": 150}, "structure": {"cell": {"a": 8.309, "b": 3.66, "c": 6.964, "beta": 121.78}, "sites": [["Ni", "4i", 0.1538, 0, 0.1923], ["Ge", "4i", 0.171, 0, 0.5603], ["Ge", "4i", 0.4057, 0, 0.1047]], "relaxed_in": "r²SCAN", "before_relaxation": {"source": "a calculated one from the Alexandria database", "space_group": "C2/m", "cell": {"a": 8.465, "b": 3.693, "c": 7.001, "beta": 121.7}, "sites": [["Ni", "4i", 0.1517, 0, 0.1908], ["Ge", "4i", 0.1705, 0, 0.5624], ["Ge", "4i", 0.4067, 0, 0.1096]]}}, "notes_on_the_results": {"notes": ["Another structure of this formula, one built by analogy with a form of NiSi₂, in space group Fm-3m, lies 87 meV per atom below the crystal. That structure has a formation energy of −0.113 eV per atom and 15.3 Å³ per atom, and is listed with 3 atoms in its primitive cell. On its own mesh of k-points, that structure's gap is zero in r²SCAN.", "Another structure of this formula, one from the Materials Project in space group Cmce, lies 61 meV per atom below the crystal.", "No lower state came from starting with parallel spins."]}, "run_times": {"relaxation_and_ground_state": ["The learned potential PET-OMat, first guess at the structure, which DFT may not use (6 atoms): 9 s on 4 vCPUs (AMD EPYC).", "r²SCAN single point, 5 runs (6 atoms): from 6 s (108 k-points, spin-polarised) to 17 s (1,029 k-points) on 4 vCPUs (AMD EPYC), summing to 53 s.", "r²SCAN relaxation, 2 runs (6 atoms): 12 s (400 k-points, 6 steps) and 25 s (1,029 k-points, 5 steps) on 16 vCPUs (Intel Xeon).", "r²SCAN single point with band energies (6 atoms, 576 k-points, bands at 672 k-points): 18 s on 16 vCPUs (Intel Xeon).", "Together these used 19 vCPU-minutes."]}}